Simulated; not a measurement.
{"subject": "Diffusion of one Rh adatom on Nb(110)", "series": ["Adatoms on Nb(110), in which the adatom changes", "Rh adatoms on metals' bcc (110) faces, in which the substrate's metal changes"], "substrate": "The cell has Nb₆₄ and one adatom, in 11.41 × 11.41 Å at 109°, and is 22.5 Å high. It was cut from the bcc crystal (a = 3.294 Å in r²SCAN+rVV10), with close-packed rows along x, and its lowest 32 atoms are held. The clean slab was relaxed in each semilocal method, also from one random shake, which found nothing lower by over 0.02 eV. No other reconstruction was tried, whatever the real face does.", "method": {"r²SCAN+rVV10": "Plane-wave PAW in the DFT code, with a cutoff of 450 eV (the middle of a smooth one), 3 × 3 k-points centred on Γ, Gaussian smearing of 0.15 eV extrapolated to zero, and a dipole correction. Sites and saddles were run without spin, unless a test of each found a lower magnetic state. Each site and saddle is converged to 0.03 eV/Å on DFT's own forces, and each saddle's DFT curvature along its path is negative or nearly zero, unless a doubt says otherwise. Forces had an SCF tolerance of 1e-6 eV an atom, which is looser than the default. Each energy had the default, and the program's search for lower electronic states.", "PBEsol": "Converged in the same way at its own lattice constant (-0.7%), with a cutoff of 420 eV. Its points began at r²SCAN+rVV10's, and it had no search of its own for other sites or paths.", "RPBE": "Converged in the same way at its own lattice constant (+1.1%), with a cutoff of 420 eV. Its points began at r²SCAN+rVV10's, and it had no search of its own for other sites or paths.", "search": "The learned potential PET-MAD-S v1.6.0 and then PET-OMAD-S v1.0.0, corrected to this case's 9 r²SCAN+rVV10 points, proposed the structures. From 6 unlike places it found 1 site and traced 2 paths between sites, and 1 exchange with one surface atom, of which DFT followed the lowest if it came within about 0.6 eV of the hops. Every energy here is DFT's, but which sites a saddle joins, and the stability of each point in other directions, rest on that corrected potential. An exchange that DFT didn't follow can still end far below the adatom's lowest site.", "left_out": "The energies have no zero-point or thermal part, and no spin–orbit coupling. The cell is neutral, and the surface has no defects but those named."}, "known_errors": ["Against 87 measured barriers on flat faces, mostly of metals, r²SCAN+rVV10's median error is 26% (0.08 eV), more often too high than too low, which misses our mark of 20%. Between cases that share an adatom or a substrate and differ by over 0.1 eV, it has the right order in 169 of 186 pairs, with a mean error of 47% of the mean difference. The measurements have errors too, and those of different laboratories sometimes differ severalfold. On the 67 that all three have, the median errors are 25% in r²SCAN+rVV10, 26% in PBEsol and 19% in RPBE.", "Against 26 measured adsorption energies of metal atoms, nearly all on metals, r²SCAN+rVV10's median error is 26% (0.53 eV; always guessing the measured median gives 15%), and it binds too strongly in 21. That misses our mark of 10%.", "A harder search from other starts, begun on another potential, was made for 24 random cases of this sort. It changed none of 31 barriers by over 0.03 eV, and 2 more had a value in only one of the searches. Rearranged structures are only met by chance, and it met one over 0.1 eV below the usual search's lowest in 1 of those cases. In one its lowest site was 1.6 eV (20%) higher.", "In 15 random cases on flat metals, two more layers with a finer k-mesh and more vacuum changed barriers by a mean of 0.01 eV (2% of their mean size) and at most 0.03 eV, and adsorption energies by a mean of 0.04 eV (1% or less of their mean size) and at most 0.14 eV. In 1 case the larger cell gave no barrier. In one more the two cells' lowest sites were unlike structures, 2.8 eV apart.", "In 11 random cases on flat metals, a wider cell changed barriers by a mean of 0.01 eV (3% of their mean size) and at most 0.07 eV, and adsorption energies by a mean of 0.04 eV (1% of their mean size) and at most 0.11 eV. In one more the two cells' lowest sites were unlike structures, 1.1 eV apart."], "meanings": "An adsorption energy is from the clean slab and the free atom, and is negative where the atom binds. A barrier for hopping is the highest saddle on the lowest route that was found from the adatom's lowest site to a copy of it, less that site's energy. A structure counts as rearranged, and not as a site, if an atom of the slab has left its place, or if the adatom lies over 2 Å below where it would touch the slab from above (by covalent radii).", "energies_eV": {"barrier for hopping, in the easiest direction": {"r²SCAN+rVV10": 0.49, "PBEsol": 0.511, "RPBE": 0.473}, "adsorption energy": {"r²SCAN+rVV10": -6.162, "PBEsol": -6.878, "RPBE": -5.631}}, "agreement_between_methods": ["The barrier for hopping spans 0.038 eV among these 3 methods, or 8% of their mean size.", "The adsorption energy spans 1.247 eV among these 3 methods, or 20% of their mean size.", "They agree on the sign of each energy that more than one of them gives."], "rates_per_second": {"about": "At 25, 100, 250 and 400 °C, for crossing one copy of that saddle from the site that its barrier counts from, by transition-state theory with no tunnelling or recrossing. Every method takes r²SCAN+rVV10's prefactors, which treat the adatom alone, on a held slab, as a quantum harmonic oscillator. The prefactors haven't been checked against measurements, and an error of 0.1 eV in a barrier changes a rate 49-fold at 25 °C and 5.6-fold at 400 °C.", "hopping, in the easiest direction": {"prefactor": "1.4e12, 1.4e12, 1.4e12, 1.4e12 (from vibrations of 1.4, 3.4 and 6.0 THz at the site, and 3.3 and 6.0 THz across the saddle)", "r²SCAN+rVV10": "7.5e3, 3.5e5, 2.7e7, 3.1e8", "PBEsol": "3.3e3, 1.8e5, 1.7e7, 2.1e8", "RPBE": "1.5e4, 5.9e5, 4.0e7, 4.1e8", "fastest_over_slowest": "4.4, 3.3, 2.3, 1.9"}}, "routes_in_r²SCAN+rVV10": {"barrier for hopping, in the easiest direction": "Routes of this height span the whole plane. On the corrected potential one of them has 1 move, of 2.9 Å, and advances by (2.9, 0.0) Å."}, "sites_and_saddles_in_r²SCAN+rVV10": {"lowest site": {"place": "a long bridge (the lattice's own site)", "nearest_neighbours_A": "2 Nb at 2.44, 2 Nb at 2.88", "height_over_the_clean_slab's_outermost_atom_A": 1.79, "most_displaced_atom_of_the_slab": "Nb, by 0.08 Å", "adatom's_Bader_charge_e": -0.93, "adatom's_Hirshfeld_moment_muB": 0.0, "change_in_the_work_function_eV": -0.16, "atoms_around_the_adatom_A": "Rh 0.00 0.00 0.00; Nb -0.96 -1.36 -1.79; Nb 0.96 1.36 -1.79; Nb -1.89 1.34 -1.71; Nb 1.89 -1.34 -1.71; Nb 0.00 0.00 -4.05"}, "saddle of the hop": {"energy_over_the_lowest_site_eV": 0.49, "place": "a short bridge", "nearest_neighbours_A": "2 Nb at 2.40", "height_over_the_clean_slab's_outermost_atom_A": 1.82, "most_displaced_atom_of_the_slab": "Nb, by 0.16 Å", "adatom's_Bader_charge_e": -0.89, "adatom's_Hirshfeld_moment_muB": 0.0, "change_in_the_work_function_eV": -0.15, "adatom's_rough_share_of_the_motion_along_the_path": 0.93, "atoms_around_the_adatom_A": "Rh 0.00 0.00 0.00; Nb -0.54 1.44 -1.84; Nb 0.54 -1.44 -1.84; Nb 2.27 1.30 -1.71; Nb -2.27 -1.30 -1.71; Nb 3.36 -1.39 -1.79; Nb -3.37 1.39 -1.79"}}, "clean_surface": {"work_function_eV": {"r²SCAN+rVV10": 4.67, "PBEsol": 4.6, "RPBE": 4.35}, "top_layer's_d_band_centre_from_the_Fermi_level_eV": {"r²SCAN+rVV10": {"Nb": 0.98}}}, "free_atom": {"moment_muB": {"r²SCAN+rVV10": 3.0, "PBEsol": 3.0, "RPBE": 3.0}}, "run_times": ["r²SCAN+rVV10 relaxation of a bulk metal in the DFT code (1 atoms): 10 s on 8 vCPUs (AMD EPYC).", "r²SCAN+rVV10 relaxation of a clean slab (64 atoms): 424 s on 16 vCPUs (AMD EPYC).", "search for sites and paths on the learned potential PET-MAD-S v1.6.0 (65 atoms): 146 s on 8 vCPUs (AMD EPYC).", "r²SCAN+rVV10 single points that steer the search in the DFT code, 2 runs (65 atoms): 18 to 19 s each on one H100.", "search for sites and paths on the learned potential PET-OMAD-S v1.0.0, corrected to the DFT points so far, 2 runs (65 atoms): 92 to 191 s each on 8 vCPUs (AMD EPYC, Intel Xeon).", "r²SCAN+rVV10 points that settle a minimum, and its search for lower states, in the DFT code (65 atoms): 63 s on one H100.", "r²SCAN+rVV10 points that settle a saddle, and its search for lower states, in the DFT code (65 atoms): 50 s on one H100.", "r²SCAN+rVV10 single point of a clean slab, with the search for lower states, in the DFT code (64 atoms): 1,320 s on 16 vCPUs (Intel Xeon).", "r²SCAN+rVV10 states of a free atom in the DFT code (1 atoms): 35 s on 8 vCPUs (AMD EPYC).", "r²SCAN+rVV10 single points for the adatom's vibrations in the DFT code, 2 runs (65 atoms): 21 to 25 s each on one H100.", "PBEsol relaxation of a bulk metal in the DFT code (1 atoms): 8 s on 8 vCPUs (AMD EPYC).", "PBEsol relaxation of a clean slab, 2 runs (64 atoms): 22 to 318 s each on 16 vCPUs (AMD EPYC).", "PBEsol single point of a clean slab, with the search for lower states, in the DFT code (64 atoms): 333 s on 16 vCPUs (AMD EPYC).", "PBEsol states of a free atom in the DFT code (1 atoms): 15 s on 8 vCPUs (AMD EPYC).", "PBEsol points that settle a minimum, and its search for lower states, in the DFT code (65 atoms): 25 s on one H100.", "PBEsol points that settle a saddle, and its search for lower states, in the DFT code (65 atoms): 28 s on one H100.", "RPBE relaxation of a bulk metal in the DFT code (1 atoms): 8 s on 8 vCPUs (AMD EPYC).", "RPBE relaxation of a clean slab, 2 runs (64 atoms): 37 to 348 s each on 16 vCPUs (AMD EPYC).", "RPBE single point of a clean slab, with the search for lower states, in the DFT code (64 atoms): 356 s on 16 vCPUs (AMD EPYC).", "RPBE states of a free atom in the DFT code (1 atoms): 13 s on 8 vCPUs (AMD EPYC).", "RPBE points that settle a minimum, and its search for lower states, in the DFT code (65 atoms): 28 s on one H100.", "RPBE points that settle a saddle, and its search for lower states, in the DFT code (65 atoms): 29 s on one H100."]}